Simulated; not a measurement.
{"formula": "MgPd6In3", "space_group": "P2_1/m", "property": "relaxed structure and formation energy", "method": {"name": "r²SCAN", "program": "dft", "known_error": "On alloys and other crystals with few anions or none in our tests, it missed measured formation enthalpies by 0.05 eV per atom and volumes by 1.5% on average. Its competing phases and elements may have used any of our builds. Put on one zero, their energies agreed within 0.13 meV per atom in nine of ten, but about one magnetic run in fifty ended in another state."}, "notes": ["A learned potential took the relaxation's first steps, and DFT finished it. No distortion of lower symmetry was looked for, except any that an order of spins or orbitals brings, so the crystal may be unstable against one.", "The hull is built from a list of measured and predicted phases of these elements, in the same method. Most of those were relaxed by a learned potential and then loosely by DFT, which in a few left the potential's cell as it was.", "In our tests the cohesive energies of 22 transition metals missed by 0.4 eV per atom on average, and a compound carries its elements' errors in proportion.", "The states at the Fermi level are averaged over about 0.1 eV.", "A label such as Pd1 counts that element's sites, in the structure's order.", "The formation energy is relative to hcp Mg, fcc Pd (ferromagnetic in r²SCAN, unlike the real metal; the moments lower that metal by about 10 meV per Pd atom) and tetragonal In.", "Our list of phases has no other structure of this formula, so none was compared."], "structure": {"cell": {"a": 7.617, "b": 4.679, "c": 9.966, "beta": 111.46}, "sites": [["Mg", "2e", 0.0494, 0.25, 0.4108], ["Pd", "2e", 0.1471, 0.25, 0.7044], ["Pd", "2e", 0.3394, 0.25, 0.3172], ["Pd", "2e", 0.5394, 0.25, 0.9203], ["Pd", "2e", 0.7494, 0.25, 0.5077], ["Pd", "2e", 0.8462, 0.25, 0.8131], ["Pd", "2e", 0.9353, 0.25, 0.1241], ["In", "2e", 0.2178, 0.25, 0.0128], ["In", "2e", 0.4631, 0.25, 0.6177], ["In", "2e", 0.6417, 0.25, 0.2133]], "relaxed_in": "r²SCAN", "before_relaxation": {"source": "a calculated one from the Alexandria database", "space_group": "P2_1/m", "cell": {"a": 7.705, "b": 4.715, "c": 10.049, "beta": 111.42}, "sites": [["Mg", "2e", 0.0497, 0.25, 0.4107], ["Pd", "2e", 0.1462, 0.25, 0.7039], ["Pd", "2e", 0.3395, 0.25, 0.3181], ["Pd", "2e", 0.5392, 0.25, 0.9203], ["Pd", "2e", 0.7501, 0.25, 0.5081], ["Pd", "2e", 0.8463, 0.25, 0.8134], ["Pd", "2e", 0.9344, 0.25, 0.1248], ["In", "2e", 0.2171, 0.25, 0.0136], ["In", "2e", 0.4634, 0.25, 0.618], ["In", "2e", 0.6414, 0.25, 0.2136]]}}, "values": {"formation_energy_eV_per_atom": -0.577, "energy_above_hull_meV_per_atom": 44, "cohesive_energy_eV_per_atom": 3.93, "band_gap_eV": 0.0, "states_at_fermi_level_per_eV_per_atom": 0.33, "unenhanced_sommerfeld_coefficient_mJ_per_K2_per_mol_of_atoms": 0.78, "density_g_per_cm3": 10.12, "volume_Å3_per_atom": 16.53, "magnetic_order": "none", "dimensions_of_bonding": 3, "is_polar": false, "nearest_neighbours_Å": {"Mg–Pd": 2.66, "Pd–In": 2.69, "Pd–Pd": 2.8}, "neighbours": {"Mg": "8 Pd at 2.66 to 2.79 Å, 2 In at 3.01 and 3.07 Å and 2 Mg at 3.19 Å", "Pd1 and Pd4": "3 Mg at 2.74 to 2.79 Å, 4 In at 2.74 to 2.92 Å and 5 Pd at 2.86 to 3.14 Å", "Pd2": "1 Mg at 2.69 Å, 5 In at 2.73 to 2.85 Å and 6 Pd at 2.80 to 3.14 Å [distorted anticuboctahedron]", "Pd3": "7 In at 2.73 to 2.92 Å and 5 Pd at 2.90 to 3.01 Å [anticuboctahedron]", "Pd5": "8 Pd at 2.80 to 2.92 Å and 4 In (1 at 2.80, 1 at 2.85 and 2 at 3.06 Å) [anticuboctahedron]", "Pd6": "1 Mg at 2.66 Å, 4 In (1 at 2.69, 2 at 2.74 and 1 at 2.76 Å) and 7 Pd at 2.81 to 3.09 Å [anticuboctahedron]", "In1": "11 Pd at 2.74 to 3.06 Å and 1 In at 3.11 Å [anticuboctahedron]", "In2": "9 Pd at 2.73 to 2.86 Å, 1 Mg at 3.07 Å and 2 In at 3.15 Å", "In3": "8 Pd at 2.69 to 2.85 Å, 1 Mg at 3.01 Å and 3 In (1 at 3.11 and 2 at 3.15 Å) [anticuboctahedron]"}, "lowest_mixture_of_other_formulas": [{"formula": "Pd2In", "space_group": "Pnma", "share_of_atoms": 0.6, "formation_energy_eV_per_atom": -0.566, "structure_is_from": "the Materials Project"}, {"formula": "MgPd2In", "space_group": "Fm-3m", "share_of_atoms": 0.4, "formation_energy_eV_per_atom": -0.702, "structure_is_from": "the Materials Project"}], "energy_above_that_mixture_meV_per_atom": 44}, "notes_on_the_results": {"notes": ["No lower state came from starting with parallel spins."]}, "run_times": {"relaxation_and_ground_state": ["The learned potential PET-MAD, first guess at the structure, which DFT may not use (20 atoms): 16 s on 4 vCPUs (Intel Xeon).", "r²SCAN single point (20 atoms, 36 k-points, spin-polarised): 56 s on 4 vCPUs (Intel Xeon).", "r²SCAN single point, 4 runs (20 atoms): from 16 s (96 k-points, light settings) to 21 s (96 k-points, spin-polarised, light settings) on 16 vCPUs (Intel Xeon), summing to 74 s.", "r²SCAN relaxation, 2 runs (20 atoms): 24 s (120 k-points, 7 steps) and 63 s (270 k-points, 4 steps) on 16 vCPUs (Intel Xeon).", "r²SCAN single point with band energies (20 atoms, 140 k-points, bands at 216 k-points): 99 s on 16 vCPUs (Intel Xeon).", "Together these used 74 vCPU-minutes."]}}